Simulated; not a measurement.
{"material": "CuPd(110) on Al₂O₃(0001) (corundum structure)", "family": "metal films on oxides and halides", "design": {"metal": "CuPd(110)", "substrate": "Al2O3(0001)"}, "interface": "CuPd(110) on Al₂O₃(0001) (corundum structure)", "metal_structure": "caesium chloride", "model": "A clean film on a clean face, at 0 K. It is strained to a common cell with at least six of its atoms to a layer, and never to a smaller one or a multiple of that, even where the two lattices match, so it usually meets the face at many different sites. The work of adhesion is the work to part them, or twice the metal's surface energy if that is less. The contact angle follows from it by the Young–Dupré equation.", "method": "r²SCAN+rVV10 with PAW at 450 eV, in the DFT code. The learned potential PET-MAD searched for the face's reconstruction and the film's placing, and DFT relaxed the lowest that it found, with the ceramic's lower half held and the film's outer layers rigid. There is no dipole correction. Each material's crystal and surface energy, and an insulator's band edges, were calculated once beforehand, and aren't among this design's timed runs.", "check_against_measurements": {"summary": "The work of adhesion was compared with published wetting, mostly read at second hand (Harding 1970, Ogino 1973, Li 1992, Gladkikh 2015, and others). Nearly all is of liquid drops, whose works were divided by 0.78, the median ratio of the liquids' measured tensions to the calculated surface energies. On 46 pairs, changes were 0.73 J/m² off, against 0.84 for predicting none, but changes of substrate alone were no better than predicting none, and Fe, Co and Ni on silica came out about 1 J/m² too low. So the least change is supported only for a change of metal. A single contact angle, fitted to all pairs, does better, at 0.60. Pairs that reacted in the laboratory were left out, though some are allowed here, such as Ti on MgO. The angle was not scored, and the height and the barrier are unchecked. Three pairs that were found later, on Y₂O₃ and BaTiO₃, were missed by 0.4 to 0.6 J/m², and leave those figures nearly as they are. Only 16 of the listed crystals were compared, so the rest are unchecked, as are films of Sb, Bi and compounds.", "properties": {"work of adhesion": {"bar": "missed, with an error in a change of 0.73 J/m² where at most 0.45 was allowed, and 73% of signs right where 80% were needed", "least_change_taken_as_resolved": "0.8 J/m²"}}, "failed": {"a work of adhesion's change between two substrates": "an error in a change of 0.68 J/m², against a bar of 0.45 and 0.60 for predicting no change"}}, "warnings": ["The film is perfectly ordered, and none of its elements is let gather at a face. Its contact angle is only formal."], "work_of_adhesion_J_per_m2": 1.38, "work_to_part_J_per_m2": 1.38, "work_to_part_before_sides_relax_J_per_m2": 1.84, "work_to_part_by_PET_MAD_J_per_m2": 0.97, "given_back_as_sides_relax_J_per_m2": {"film": 0.18, "ceramic": 0.29}, "contact_angle_degrees": 107, "metal_surface_energy_J_per_m2": 1.95, "ceramic_surface_energy_mean_of_both_faces_J_per_m2": 2.13, "first_layer_above_highest_ceramic_atom_angstrom": 1.97, "first_layer_to_nearest_ceramic_atom": {"Cu–Al": {"least_angstrom": 2.71, "mean_angstrom": 2.84, "film_atoms": 6, "film_atoms_near_the_least": 6, "near_means_within_angstrom": 0.35}, "Cu–O": {"least_angstrom": 2.23, "mean_angstrom": 2.44, "film_atoms": 6, "film_atoms_near_the_least": 4, "near_means_within_angstrom": 0.35}, "Pd–Al": {"least_angstrom": 2.34, "mean_angstrom": 2.53, "film_atoms": 6, "film_atoms_near_the_least": 4, "near_means_within_angstrom": 0.35}, "Pd–O": {"least_angstrom": 2.4, "mean_angstrom": 2.77, "film_atoms": 6, "film_atoms_near_the_least": 3, "near_means_within_angstrom": 0.35}}, "in_the_top_angstrom_of_a_cell_of_the_bare_face": "1 Al and 3 O", "area_angstrom2": 78.2, "film_principal_strains": [0.0681, -0.0188], "angle_as_laid_between_film_shortest_in_plane_bond_and_face_shortest_repeat_degrees": 7.6, "k_mesh": [3, 3, 1], "electron_barrier_with_HSE06_edges_eV": 5.25, "ceramic_HSE06_gap_on_its_mesh_eV": 8.16, "barrier_range_over_the_middle_atoms_eV": 0.26, "barrier_definition": "The bulk's HSE06 conduction edge, lined up on the electrostatic potential at the slab's middle atoms, less the slab's r²SCAN+rVV10 Fermi level. The range is the span of those atoms' line-ups. That span is between single sites of a thin, relaxed slab, and isn't the mean's error. In 173 test designs the innermost atoms alone moved the mean by at most about 0.25 eV.", "bulk_HSE06_and_r2SCAN_edges_seconds_on_16_CPUs": 27, "crystals": ["CuPd is indexed in Pm-3m, with a = 2.966 Å, as DFT relaxed it. It started from the Crystallography Open Database's entry 9008813, which PET-MAD relaxed first."], "structure_relaxed_by_PET_MAD": {"cell_angstrom": [[0.0, 8.231, 0.0], [-9.504, 0.0, 0.0], [0.0, 0.0, 26.362]], "elements": ["Al", "Al", "Al", "Al", "O", "O", "O", "O", "O", "O", "O", "O", "O", "O", "O", "O", "Al", "Al", "Al", "Al", "Al", "Al", "Al", "Al", "O", "O", "O", "O", "O", "O", "O", "O", "O", "O", "O", "O", "Al", "Al", "Al", "Al", "Al", "Al", "Al", "Al", "O", "O", "O", "O", "O", "O", "O", "O", "O", "O", "O", "O", "Al", "Al", "Al", "Al", "Al", "Al", "Al", "Al", "O", "O", "O", "O", "O", "O", "O", "O", "O", "O", "O", "O", "Al", "Al", "Al", "Al", "Pd", "Pd", "Pd", "Pd", "Pd", "Pd", "Cu", "Cu", "Cu", "Cu", "Cu", "Cu", "Pd", "Pd", "Pd", "Pd", "Pd", "Pd", "Cu", "Cu", "Cu", "Cu", "Cu", "Cu", "Pd", "Pd", "Pd", "Pd", "Pd", "Pd", "Cu", "Cu", "Cu", "Cu", "Cu", "Cu", "Pd", "Pd", "Pd", "Pd", "Pd", "Pd", "Cu", "Cu", "Cu", "Cu", "Cu", "Cu"], "positions_angstrom": [[-4.754, 2.741, 5.5], [-7.13, 6.857, 5.5], [-0.002, 2.741, 5.5], [-2.378, 6.857, 5.5], [-0.876, 1.307, 5.658], [-3.252, 5.422, 5.658], [-5.628, 1.307, 5.658], [-8.004, 5.422, 5.658], [-3.074, 2.702, 5.659], [-5.45, 6.817, 5.659], [-7.826, 2.702, 5.659], [-0.698, 6.817, 5.659], [-3.183, 0.101, 5.658], [-5.559, 4.216, 5.658], [-7.935, 0.101, 5.658], [-0.807, 4.216, 5.658], [-4.754, 8.229, 6.536], [-7.13, 4.114, 6.536], [-0.002, 8.229, 6.536], [-2.378, 4.114, 6.536], [-2.378, 1.37, 6.803], [-4.754, 5.486, 6.803], [-7.13, 1.37, 6.803], [-0.002, 5.486, 6.803], [-1.479, 8.226, 7.804], [-3.855, 4.111, 7.804], [-6.231, 8.226, 7.804], [-8.607, 4.111, 7.804], [-6.387, 2.836, 7.804], [-8.763, 6.952, 7.804], [-1.635, 2.836, 7.804], [-4.011, 6.952, 7.804], [-4.017, 1.281, 7.804], [-6.393, 5.396, 7.804], [-8.77, 1.281, 7.804], [-1.641, 5.396, 7.804], [-4.752, 2.744, 8.661], [-7.128, 6.859, 8.661], [0.0, 2.744, 8.661], [-2.376, 6.859, 8.661], [-4.753, -0.0, 9.15], [-7.124, 4.116, 9.154], [-0.003, -0.0, 9.153], [-2.379, 4.116, 9.152], [-3.274, 2.738, 9.987], [-5.665, 6.859, 9.984], [-8.034, 2.742, 9.995], [-0.893, 6.848, 9.987], [-5.475, 4.025, 9.986], [-7.871, 8.14, 10.013], [-0.742, 4.018, 10.004], [-3.103, 8.133, 9.968], [-5.498, 1.469, 9.98], [-7.874, 5.584, 9.998], [-0.736, 1.475, 9.995], [-3.116, 5.585, 9.986], [-2.386, 1.361, 10.965], [-4.747, 5.49, 10.972], [-7.119, 1.383, 10.973], [-0.005, 5.488, 10.973], [-4.74, 2.744, 11.249], [-7.12, 6.854, 11.252], [-0.008, 2.738, 11.253], [-2.388, 6.865, 11.24], [-3.89, 1.408, 12.112], [-6.246, 5.535, 12.129], [-8.625, 1.445, 12.184], [-1.51, 5.564, 12.148], [-1.658, 0.042, 12.093], [-4.018, 4.15, 12.151], [-6.427, 0.037, 12.166], [-8.817, 4.154, 12.149], [-1.578, 2.633, 12.181], [-3.967, 6.778, 12.116], [-6.318, 2.653, 12.117], [-8.678, 6.751, 12.195], [-4.751, 8.233, 12.624], [-7.13, 4.111, 12.561], [-0.005, 8.231, 12.579], [-2.342, 4.129, 12.618], [-0.527, 8.24, 14.914], [-0.259, 12.356, 14.628], [-3.538, 8.236, 14.794], [-3.664, 12.352, 14.701], [-6.65, 8.236, 14.598], [-6.841, 12.353, 14.931], [-1.958, 10.358, 14.458], [-1.968, 6.108, 14.612], [-5.195, 10.32, 14.668], [-5.201, 6.14, 14.548], [-8.341, 10.184, 14.512], [-8.353, 6.289, 14.493], [-0.444, 10.298, 16.677], [-0.394, 6.181, 16.698], [-3.527, 10.31, 16.666], [-3.621, 6.161, 16.675], [-6.799, 10.285, 16.704], [-6.762, 6.194, 16.68], [-2.05, 8.202, 16.864], [-1.967, 12.38, 16.628], [-5.195, 8.264, 16.721], [-5.155, 12.321, 16.804], [-8.284, 8.237, 16.702], [-8.414, 12.346, 16.821], [-0.431, 8.244, 18.765], [-0.431, 12.36, 18.765], [-3.599, 8.244, 18.765], [-3.599, 12.36, 18.765], [-6.767, 8.244, 18.765], [-6.767, 12.36, 18.765], [-2.015, 10.302, 18.765], [-2.015, 6.186, 18.765], [-5.183, 10.302, 18.765], [-5.183, 6.186, 18.765], [-8.351, 10.302, 18.765], [-8.351, 6.186, 18.765], [-0.431, 10.302, 20.862], [-0.431, 6.186, 20.862], [-3.599, 10.302, 20.862], [-3.599, 6.186, 20.862], [-6.767, 10.302, 20.862], [-6.767, 6.186, 20.862], [-2.015, 8.244, 20.862], [-2.015, 12.36, 20.862], [-5.183, 8.244, 20.862], [-5.183, 12.36, 20.862], [-8.351, 8.244, 20.862], [-8.351, 12.36, 20.862]]}, "structure_relaxed_by_DFT": {"cell_angstrom": [[0.0, 8.231, 0.0], [-9.504, 0.0, 0.0], [0.0, 0.0, 26.362]], "elements": ["Al", "Al", "Al", "Al", "O", "O", "O", "O", "O", "O", "O", "O", "O", "O", "O", "O", "Al", "Al", "Al", "Al", "Al", "Al", "Al", "Al", "O", "O", "O", "O", "O", "O", "O", "O", "O", "O", "O", "O", "Al", "Al", "Al", "Al", "Al", "Al", "Al", "Al", "O", "O", "O", "O", "O", "O", "O", "O", "O", "O", "O", "O", "Al", "Al", "Al", "Al", "Al", "Al", "Al", "Al", "O", "O", "O", "O", "O", "O", "O", "O", "O", "O", "O", "O", "Al", "Al", "Al", "Al", "Pd", "Pd", "Pd", "Pd", "Pd", "Pd", "Cu", "Cu", "Cu", "Cu", "Cu", "Cu", "Pd", "Pd", "Pd", "Pd", "Pd", "Pd", "Cu", "Cu", "Cu", "Cu", "Cu", "Cu", "Pd", "Pd", "Pd", "Pd", "Pd", "Pd", "Cu", "Cu", "Cu", "Cu", "Cu", "Cu", "Pd", "Pd", "Pd", "Pd", "Pd", "Pd", "Cu", "Cu", "Cu", "Cu", "Cu", "Cu"], "positions_angstrom": [[-4.754, 2.741, 5.5], [-7.13, 6.857, 5.5], [-0.002, 2.741, 5.5], [-2.378, 6.857, 5.5], [-0.876, 1.307, 5.658], [-3.252, 5.422, 5.658], [-5.628, 1.307, 5.658], [-8.004, 5.422, 5.658], [-3.074, 2.702, 5.659], [-5.45, 6.817, 5.659], [-7.826, 2.702, 5.659], [-0.698, 6.817, 5.659], [-3.183, 0.101, 5.658], [-5.559, 4.216, 5.658], [-7.935, 0.101, 5.658], [-0.807, 4.216, 5.658], [-4.754, 8.229, 6.536], [-7.13, 4.114, 6.536], [-0.002, 8.229, 6.536], [-2.378, 4.114, 6.536], [-2.378, 1.37, 6.803], [-4.754, 5.486, 6.803], [-7.13, 1.37, 6.803], [-0.002, 5.486, 6.803], [-1.479, 8.226, 7.804], [-3.855, 4.111, 7.804], [-6.231, 8.226, 7.804], [-8.607, 4.111, 7.804], [-6.387, 2.836, 7.804], [-8.763, 6.952, 7.804], [-1.635, 2.836, 7.804], [-4.011, 6.952, 7.804], [-4.017, 1.281, 7.804], [-6.393, 5.396, 7.804], [-8.77, 1.281, 7.804], [-1.641, 5.396, 7.804], [-4.752, 2.744, 8.661], [-7.128, 6.859, 8.661], [0.0, 2.744, 8.661], [-2.376, 6.859, 8.661], [-4.752, 0.002, 9.125], [-7.124, 4.116, 9.129], [-0.003, 0.001, 9.13], [-2.379, 4.118, 9.127], [-3.272, 2.742, 9.983], [-5.666, 6.862, 9.98], [-8.037, 2.745, 9.998], [-0.891, 6.851, 9.989], [-5.478, 4.027, 9.981], [-7.878, 8.143, 10.017], [-0.748, 4.02, 10.009], [-3.106, 8.134, 9.963], [-5.495, 1.47, 9.975], [-7.871, 5.584, 9.999], [-0.732, 1.476, 9.999], [-3.111, 5.586, 9.984], [-2.39, 1.363, 10.949], [-4.747, 5.493, 10.954], [-7.114, 1.386, 10.961], [-0.005, 5.492, 10.964], [-4.742, 2.748, 11.233], [-7.116, 6.856, 11.24], [-0.009, 2.741, 11.246], [-2.39, 6.871, 11.229], [-3.889, 1.418, 12.095], [-6.242, 5.543, 12.125], [-8.624, 1.457, 12.199], [-1.511, 5.58, 12.155], [-1.656, 0.048, 12.076], [-4.018, 4.157, 12.124], [-6.428, 0.043, 12.144], [-8.82, 4.157, 12.141], [-1.582, 2.633, 12.179], [-3.972, 6.781, 12.098], [-6.319, 2.656, 12.101], [-8.673, 6.748, 12.186], [-4.751, 8.243, 12.601], [-7.129, 4.115, 12.545], [-0.002, 8.227, 12.553], [-2.347, 4.135, 12.59], [-0.551, 8.228, 14.846], [-0.216, 12.339, 14.539], [-3.517, 8.221, 14.723], [-3.705, 12.334, 14.618], [-6.653, 8.218, 14.537], [-6.826, 12.339, 14.869], [-1.949, 10.359, 14.367], [-1.959, 6.072, 14.519], [-5.204, 10.295, 14.602], [-5.204, 6.126, 14.424], [-8.342, 10.15, 14.366], [-8.367, 6.288, 14.418], [-0.432, 10.314, 16.568], [-0.406, 6.156, 16.602], [-3.513, 10.308, 16.569], [-3.626, 6.148, 16.569], [-6.826, 10.256, 16.599], [-6.747, 6.209, 16.576], [-2.053, 8.193, 16.779], [-1.976, 12.371, 16.515], [-5.18, 8.269, 16.631], [-5.152, 12.298, 16.717], [-8.304, 8.217, 16.61], [-8.405, 12.354, 16.73], [-0.431, 8.246, 18.647], [-0.431, 12.361, 18.647], [-3.599, 8.246, 18.647], [-3.599, 12.361, 18.647], [-6.767, 8.246, 18.647], [-6.767, 12.361, 18.647], [-2.015, 10.304, 18.647], [-2.015, 6.188, 18.647], [-5.183, 10.304, 18.647], [-5.183, 6.188, 18.647], [-8.351, 10.304, 18.647], [-8.351, 6.188, 18.647], [-0.431, 10.304, 20.745], [-0.431, 6.188, 20.745], [-3.599, 10.304, 20.745], [-3.599, 6.188, 20.745], [-6.767, 10.304, 20.745], [-6.767, 6.188, 20.745], [-2.015, 8.246, 20.745], [-2.015, 12.361, 20.745], [-5.183, 8.246, 20.745], [-5.183, 12.361, 20.745], [-8.351, 8.246, 20.745], [-8.351, 12.361, 20.745]]}, "notes_on_the_results": {"warnings": ["The ceramic's top, from which the height is taken, is at its highest Al, and 0.32 Å above the bare face's. Of the atoms in its outer 1 Å, 4 of 4 Al have risen by 0.26 to 0.32 Å. The rest have kept their heights within 0.1 Å."]}, "run_times": ["search of a film's placings with PET-MAD (128 atoms): 80 s on 16 vCPUs (AMD EPYC).", "r²SCAN+rVV10 relaxation of a slab, 5 runs (48 to 128 atoms): 59 to 208 s each on 16 vCPUs (AMD EPYC).", "r²SCAN+rVV10 levels of a slab (128 atoms): 119 s on 16 vCPUs (AMD EPYC)."]}